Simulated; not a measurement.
{"formula": "TeO2", "space_group": "Pbca", "property": "a calculation that gave no result", "of": {"calculation": "a search for hops in a learned potential", "settings": {"ion": "O", "by": "vacancy"}}, "method": {"name": "a search for hops in a learned potential, for the crystal as relaxed in r²SCAN+rVV10", "program": "UPET 0.3.1, and the DFT code"}, "notes": ["The remaining notes are on the crystal's structure and ground state.", "A real form can lie above another if it is made at high pressure or temperature. DFT can also misrank two forms, as r²SCAN puts rutile above anatase, and hcp Co above bcc.", "The gap in r²SCAN+rVV10 is typically 20 to 30% too narrow, by our tests."], "structure": {"cell": {"a": 5.359, "b": 5.61, "c": 12.159}, "sites": [["Te", "8c", 0.0205, 0.123, 0.1177], ["O", "8c", 0.139, 0.1697, 0.9715], ["O", "8c", 0.2137, 0.0808, 0.6666]], "relaxed_in": "r²SCAN+rVV10", "starting_structure": "a measured one from the Crystallography Open Database"}, "ground_state": {"method": "r²SCAN+rVV10", "program": "dft", "energy_above_hull_meV_per_atom": 7, "magnetic_order": "none"}, "notes_on_the_results": {"notes": ["No barrier is given for O by vacancies, since the search in the learned potential failed to reach the saddle of a hop that may decide the barrier, and a second search, in PET-OMat, gave no sound path either. So DFT had no sound path to calculate. The search ran in the learned potential PET-MAD, in a supercell of 48 atoms that repeats every 7.8 Å, with the crystal's lattice held. The vacancy and its saddles were then relaxed again in a cell of 288 atoms (16.6 Å), whose energies are given. The potential has no notion of charge. The vacancy is lowest at O1. It is 0.11 eV higher at O2. Energies are counted from the vacancy's lowest form. The vacancy's lowest hops are one from O1 to O2, of 2.78 Å, with its saddle at 0.56 eV (1.59 in the smaller cell); one from O1 to O1, of 2.51 Å, at 0.68 eV (1.87 in the smaller cell); one from O1 to O2, of 2.87 Å, at 1.11 eV; one from O1 to O2, of 3.42 Å, at 1.67 eV (2.19 in the smaller cell); one from O2 to O2, of 2.83 Å in the ab plane, at 1.80 eV (1.44 in the smaller cell). Of 19 candidate hops, 9 were followed to a saddle. As the potential relaxes them, without DFT, the hops that it followed to a saddle cross the crystal in the ab plane at 1.11 eV, which fails a check and may be far off. That figure doesn't count as a value. Halfway along, and roughly relaxed by the potential in the smaller cell, one hop whose saddle wasn't reached lies at 1.57 eV. The search broke down there, so that is no result. Its band had its highest image at 13.12 eV when given up, which is no result either. The search was then repeated with PET-OMat as the potential. As the potential relaxes them, without DFT, the hops that it followed to a saddle cross the crystal in the ab plane at 0.76 eV, which fails a check and may be far off. That figure doesn't count as a value. Halfway along, and roughly relaxed by the potential in the smaller cell, one hop whose saddle wasn't reached lies at 1.07 eV. The search broke down there, so that is no result. Its band had its highest image at 1.23 eV when given up, which is no result either. Every barrier, place, length and energy here, but the perfect crystal's, comes from structures that the learned potential relaxed and DFT didn't. Fixed settings of the search for hops, unless a run says otherwise: BFGS relaxes the defect's forms to 0.015 eV/Å or for 150 steps, whichever comes first. Each hop is first relaxed halfway along, in up to 5 of the roomiest ways past the atoms in between. Only hops that may bear on a barrier, and a few more, get a band, by one of those ways. Another way gets one only if its middle lies below that band's top, so a lower way can be missed. A band starts with 5 to 9 images between its ends, and has springs of 1 eV/Å² and the improved tangent. FIRE moves it to 0.3 eV/Å or for 25 steps, and then, with its top image climbing and looser limits for the others, to 0.04 eV/Å or for 80 steps. A band that passes a resting place is split there. A top image that hasn't settled is then moved on its own, by BFGS. A hop is given up if its ends relax to other places, if over 0.12 eV/Å is left on its top image, or if an atom jumps over 2.2 Å between images. In a larger cell BFGS relaxes each form and saddle to 0.01 eV/Å or for 110 steps, with a saddle kept from moving along its band. Any band still running 120 minutes into the search is stopped, and so is any relaxation at 180 minutes. Within one search, any second potential only recalculates the energies, with no atom moved, and its figures aren't given here.", "The remaining notes are on the crystal's structure and ground state.", "The crystal lies 7 meV per atom above another structure of this formula, a measured one (COD 1530871) in space group P4_32_12, whose strongest bonds, judged by their lengths, form a three-dimensional network."]}, "run_times": {"this_calculation": ["The learned potential PET-MAD, relaxations and nudged elastic bands for a vacancy's hops, then single points of the smaller cell in PET-OMat (47 atoms, at least 9 paths, minima and saddles relaxed again with 287 atoms): 42 min on 16 vCPUs (AMD EPYC).", "The learned potential PET-OMat, relaxations and nudged elastic bands for a vacancy's hops, then single points of the smaller cell in PET-MAD (47 atoms, at least 14 paths, minima and saddles relaxed again with 287 atoms): 24 min on 16 vCPUs (Intel Xeon).", "Together these used 18 vCPU-hours."]}}